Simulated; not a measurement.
{"formula": "Mg2Ir2PdZn5", "space_group": "P4/mbm", "property": "orbital make-up of the electronic states", "method": {"name": "r²SCAN, with Löwdin's projections of the states", "program": "our DFT code", "known_error": "In our tests on 61 crystals, our DFT code and VASP agreed within 0.05 eV on a centre and 1 point on a share nine times in ten, but another choice of orbitals often changes a share by 10 to 60% of itself, and typically moves a centre by 0.1 eV, or by 0.3 for an early metal's d and 0.7 for a metal's p."}, "notes": ["Our DFT code projects the states on free atoms' orbitals, made orthogonal by Löwdin's method, and our own script averages over energy, so counts and shares are approximate.", "A shell's centre is the mean energy of the middle 80% of its filled states, over all its element's atoms, and its marks are the means around their 10% and 90% points. Its count includes its share of the bonds, so a formally empty shell has one too.", "In our tests against measurement (in arXiv:1505.05245 and arXiv:2007.11150), r²SCAN put the d states of Zn and Cd 1.6 to 3.2 eV too high.", "Energies are from the Fermi level, and states are counted down to −12 eV, or −17 for Zn 3d. A shell may have gaps between its marks, so its centre is a mean and needn't be a level. Weight in a distant band can pull a mark far out, and the centre too.", "Densities of states are of both spins, and are converged to about 5%, except beside narrow peaks and in dips. Those at the Fermi level are averaged over about 0.1 eV, so beside a steep edge they take in its tail.", "These states are calculated without spin–orbit coupling, which would split Ir 5d."], "caution": "Some of these results are doubtful; see the notes after them.", "values": {"filled_shells": {"Ir 5d": {"electrons_per_atom": 8.7, "centre_eV": -2.53, "lower_mark_eV": -4.9, "upper_mark_eV": -1.2}, "Pd 4d": {"electrons_per_atom": 9.6, "centre_eV": -3.05, "lower_mark_eV": -4.7, "upper_mark_eV": -1.8}, "Zn 3d": {"electrons_per_atom": 10.0, "centre_eV": -7.5, "lower_mark_eV": -7.9, "upper_mark_eV": -7.0}}, "states_at_the_fermi_level_per_eV_per_atom": 0.39, "mean_states_per_eV_per_atom_in_ranges_from_the_fermi_level": {"−1.5 to 0 eV": 0.43, "−0.3 to 0 eV": 0.35, "0 to 0.3 eV": 0.32, "0 to 1.5 eV": 0.32}, "shares_at_the_fermi_level_percent": {"Ir 5d": 25, "Pd 4d": 7, "Zn 3d": 1, "the rest": 67}, "states_at_the_fermi_level_per_eV_per_atom_of_its_element": {"Ir 5d": 0.49, "Pd 4d": 0.27, "Zn 3d": 0.01}}, "structure": {"cell": {"a": 8.951, "c": 3.906}, "sites": [["Mg", "4g", 0.1698, 0.6698, 0], ["Ir", "4g", 0.3739, 0.8739, 0], ["Pd", "2a", 0, 0, 0], ["Zn", "2c", 0, 0.5, 0.5], ["Zn", "8j", 0.0712, 0.1971, 0.5]], "relaxed_in": "r²SCAN", "starting_structure": "a calculated one from the Alexandria database"}, "ground_state": {"method": "r²SCAN", "program": "our DFT code", "energy_above_hull_meV_per_atom": 85, "magnetic_order": "none"}, "notes_on_the_results": {"notes": ["Within 1.5 eV of the Fermi level the density of states, per eV and atom and averaged over about 0.1 eV, is highest (1.08) at the lower end of that range. Within 1.5 eV of the Fermi level it is lowest (0.22) at −0.35 eV.", "The rest of the states lies in shells that aren't named, such as most elements' outer s, or in no orbital, as between the atoms. At the Fermi level it is so large that the named shells are a poor description. Most metals' empty p shells aren't projected on, so their neighbours' counts and shares take in part of that weight."]}, "run_times": {"this_property": ["Our DFT code, r²SCAN single point with density of states (20 atoms, 144 k-points, 1,088-point k-mesh for the density of states): 84 s on 16 vCPUs (Intel Xeon)."]}}